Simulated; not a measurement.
{"material": "amorphous B₇₄H₁₈N₈ at 2.446 g/cm³", "nominal_atomic_percent": {"B": 74.0, "H": 18.0, "N": 8.0}, "how_its_cells_were_made": "Learned potentials (NEPs) cooled 6 melts of about 113 atoms (starting temperature 2300 to 3400 K) at 5.1 to 21 K/ps, at the stated density. Of several coolings of each, the amorphous one of lowest energy was annealed by the learned potential PET-MAD. The amorphous ones were 6 from NEP89. VASP, in r²SCAN+rVV10 without spin, then relaxed each glass's atoms at 0 K. Springs hindered gas molecules from forming while it was hot. The density is an input. So fast a quench leaves far more dangling bonds than a real film has, and the composition may really crystallise or unmix.", "cell": "Number 3 of 6. One cell's values scatter about the glass's.", "atoms_in_the_cell": {"B": 83, "H": 20, "N": 9}, "structure": {"method": "A learned potential's quench, last relaxed in r²SCAN+rVV10 by our DFT code.", "cubic_cell_side_angstrom": 8.914, "positions_angstrom": {"B": [[5.59, 8.12, 7.63], [1.47, 0.32, 5.41], [4.35, 4.1, 3.85], [8.55, 8.68, 0.35], [3.27, 1.21, 0.54], [4.08, 8.46, 1.05], [5.86, 6.41, 4.79], [8.71, 5.85, 1.76], [5.61, 3.41, 6.31], [5.66, 4.87, 1.45], [1.76, 7.74, 6.23], [3.06, 1.61, 3.27], [2.64, 8.09, 7.59], [2.6, 0.88, 7.82], [6.66, 6.65, 3.33], [2.62, 6.52, 5.04], [5.33, 2.29, 1.91], [2.81, 8.27, 4.99], [8.5, 4.24, 2.14], [0.83, 3.05, 5.98], [6.17, 6.09, 0.42], [1.76, 3.75, 4.72], [3.9, 3.9, 8.47], [5.02, 6.93, 3.47], [1.32, 5.38, 4.34], [8.85, 2.88, 4.37], [8.06, 6.27, 0.32], [5.87, 1.5, 4.46], [8.58, 4.57, 0.15], [1.08, 4.99, 2.53], [3.91, 2.94, 2.45], [5.51, 0.87, 7.87], [1.04, 6.28, 5.88], [1.11, 8.33, 2.65], [4.1, 7.96, 2.64], [1.6, 1.61, 6.52], [0.78, 6.58, 3.03], [7.2, 5.38, 4.49], [2.37, 8.65, 0.29], [5.01, 7.24, 0.05], [2.31, 4.86, 8.44], [3.1, 4.47, 7.02], [8.71, 7.78, 3.71], [4.06, 3.06, 6.98], [5.8, 8.77, 0.29], [6.15, 3.27, 0.74], [3.29, 2.87, 4.46], [4.14, 7.2, 7.43], [0.17, 7.92, 5.47], [2.47, 7.52, 3.41], [3.58, 6.3, 2.96], [4.81, 4.61, 7.14], [6.17, 2.85, 3.48], [3.88, 5.88, 6.37], [7.16, 3.64, 8.3], [5.07, 2.93, 4.83], [0.83, 1.39, 8.01], [7.84, 3.14, 0.91], [2.53, 3.05, 6.06], [8.79, 6.3, 4.67], [5.45, 4.81, 5.32], [6.21, 1.3, 2.84], [4.07, 1.75, 8.01], [3.28, 7.21, 0.0], [4.78, 0.58, 3.19], [6.83, 3.85, 2.19], [4.12, 0.09, 7.01], [2.48, 2.32, 1.66], [6.99, 0.07, 2.4], [0.51, 0.38, 4.01], [4.22, 5.76, 4.56], [4.18, 4.71, 2.22], [2.14, 0.31, 3.73], [2.6, 5.28, 1.71], [4.99, 1.35, 0.53], [4.16, 1.35, 4.62], [7.22, 5.37, 8.11], [1.57, 3.75, 1.39], [5.73, 4.61, 8.64], [7.0, 5.78, 1.96], [1.46, 1.35, 0.71], [3.27, 3.78, 1.11], [7.61, 3.89, 3.78]], "H": [[8.11, 1.6, 3.01], [1.44, 6.46, 0.46], [0.28, 3.86, 6.63], [7.08, 7.53, 1.16], [8.08, 8.13, 6.05], [6.96, 8.46, 4.3], [8.34, 2.09, 1.08], [6.42, 1.29, 7.33], [6.57, 7.8, 7.07], [8.12, 0.23, 7.25], [6.07, 7.25, 5.58], [7.88, 5.75, 5.5], [0.82, 5.63, 6.84], [1.03, 3.21, 8.34], [4.86, 8.46, 5.26], [6.54, 0.95, 5.29], [7.65, 3.71, 6.28], [7.33, 5.79, 7.02], [8.52, 7.25, 8.61], [7.37, 2.2, 6.67]], "N": [[8.82, 1.64, 3.73], [7.16, 8.55, 1.03], [1.07, 4.1, 8.86], [7.3, 8.02, 3.44], [7.02, 3.14, 6.85], [4.05, 0.1, 5.5], [8.63, 0.52, 8.07], [0.97, 8.81, 1.16], [2.39, 6.08, 0.4]]}}, "density": {"method": "It's an input.", "g_per_cm3": 2.45}, "pressure": {"method": "The static pressure at that density, in r²SCAN+rVV10 by our DFT code.", "known_error": "It was within 1.5 GPa of VASP's in 19 films. It depends on the quench, and isn't a prediction of a deposited film's stress.", "caution": "Some of these results are doubtful; see the notes after them.", "gpa": 16.5, "notes_on_the_results": {"caution": ["At this density the quenched network is strongly compressed, so the values below aren't those of a film that is free of stress."]}}, "thermal_conductivity": {"method": "Calculated by the harmonic theory of Allen and Feldman, in r²SCAN+rVV10 without spin, by our plane-wave PAW DFT code. That relaxed the cell's atoms again at its volume, to 0.003 eV/Å, and found its force constants by perturbation theory, at 500 eV and the k-point (¼, ¼, ¼). They were interpolated to 4×4×4 wavevectors, with the long-ranged forces of the Born charges. A mode's diffusivity sums its couplings to the others by the heat flux, and we gave that sum's delta function a Gaussian's standard deviation of 2.3 meV, which is four spacings of the lower half of the modes. The modes have Bose–Einstein statistics, and the structure is frozen at every temperature. Anharmonicity, the long free paths of sound waves, any electrons' heat and a film's interfaces are left out.", "known_error": "It failed its check, and can read far too low. For 17 films of silicon nitride, silicon and carbon at room temperature, it gave a median 0.7 of the measured value, and 0.4 to 1.0 for eight in ten. It told them apart no better than one constant does. Hydrogenated silicon came out at a third of the measured value, and a bulk diamond-like carbon at under a tenth. Three carbon films read 0.8 to 1.5 at room temperature, and 0.4 to 0.9 at 100 K.", "cautions": ["Some of these results are doubtful; see the notes after them."], "at_300_k_w_per_m_k": 1.44, "along_x_y_and_z_at_300_k_w_per_m_k": [1.44, 1.48, 1.39], "by_temperature_w_per_m_k": {"100 K": 0.429, "150 K": 0.74, "200 K": 1.02, "250 K": 1.25, "300 K": 1.44, "400 K": 1.69, "500 K": 1.85, "600 K": 1.95}, "notes_on_the_results": {"cautions": ["In this cell, halving or doubling the Gaussian changes the value at 100 K by 26%."]}}, "dielectric_response": {"method": "Perturbation theory in r²SCAN+rVV10 by our DFT code, on a shifted 2×2×2 mesh, with the ions' part from the harmonic modes at Γ. One soft mode can dominate that part in a cell.", "known_error": "These weren't checked against measurements, and defect levels in a quenched cell's gap can inflate them. In 16 cells the electronic constant was a median 7% above that of a method in VASP, and the static one 11%. In this cell, the program warned that the k-points may be too few for this response.", "electronic_dielectric_constant": 24.0, "static_dielectric_constant": 33.2, "mean_born_charges_e": {"B": 0.2, "H": 0.07, "N": -2.02}}, "run_times": ["r²SCAN+rVV10 relaxation, perturbation theory with a field and Allen–Feldman sums in our DFT code (112 atoms): 432 s on 16 vCPUs (AMD EPYC)."]}